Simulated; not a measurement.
{"formula": "CuPd2F6", "space_group": "P4_2/mnm", "property": "relaxed structure and formation energy", "method": {"name": "r²SCAN+U (U = 3 eV on Cu)", "program": "dft", "known_error": "On oxides, oxysalts and halides of mono- and divalent Cu in our tests, each left out of the fit of its elements' energies, it missed measured formation enthalpies by 0.02 eV per atom on average. Its competing phases and elements may have used one too. Put on one zero, their energies agreed within 0.13 meV per atom in nine of ten, but about one magnetic run in fifty ended in another state."}, "notes": ["A learned potential took the relaxation's first steps, and DFT finished it. No distortion of lower symmetry was looked for, except any that an order of spins or orbitals brings, so the crystal may be unstable against one.", "The hull is built from a list of measured and predicted phases of these elements, in the same method. Most of those were relaxed by a learned potential and then loosely by DFT, which in a few left the potential's cell as it was.", "The energies of the metals with a U, and of O₂, F₂ and Cl₂, each have a shift that is fitted to measured formation enthalpies.", "A label such as F1 counts that element's sites, in the structure's order.", "The formation energy is relative to Cu's fitted energy, fcc Pd (ferromagnetic in r²SCAN, unlike the real metal; the moments lower that metal by about 10 meV per Pd atom) and F₂'s fitted energy.", "Our list of phases has no other structure of this formula, so none was compared.", "r²SCAN+U can choose the wrong magnetic order, or give one to a crystal that really has none.", "Where Cu is beyond divalent, the gap and the moments can be false: r²SCAN with a U gave both to LaCuO₃, whose films are paramagnetic metals (Wang et al., arXiv:2504.07369, 2025)."], "caution": "Some of these results are doubtful; see the notes after them.", "values": {"formation_energy_eV_per_atom": -1.554, "energy_above_hull_meV_per_atom": 23, "band_gap_eV": 1.36, "gap_is_direct": false, "least_direct_gap_eV": 1.57, "density_g_per_cm3": 5.53, "volume_Å3_per_atom": 13.04, "magnetic_order": "antiferromagnetic", "kind_of_order_is_decided_in_this_method": true, "net_moment_μB_per_formula_unit": 0.0, "dimensions_of_bonding": 3, "is_polar": false, "nearest_neighbours_Å": {"Cu–F": 1.92, "Pd–F": 2.12}, "neighbours": {"Cu": "6 F (2 at 1.92 and 4 at 2.09 Å) [CuF₆ octahedron, angles 78 to 102°]", "Pd": "6 F (2 at 2.12, 2 at 2.16 and 2 at 2.23 Å) [PdF₆ octahedron, angles 75 to 100°]", "F1": "1 Cu at 1.92 Å and 2 Pd at 2.23 Å", "F2": "1 Cu at 2.09 Å and 2 Pd at 2.12 and 2.16 Å"}, "shortest_distances_of_other_pairs_Å": {"Pd–Pd": 3.28, "Cu–Pd": 3.34}, "lowest_mixture_of_other_formulas": [{"formula": "PdF2", "space_group": "Pa-3", "share_of_atoms": 0.667, "formation_energy_eV_per_atom": -1.426, "structure_is_from": "the Materials Project"}, {"formula": "CuF2", "space_group": "P2_1/c", "share_of_atoms": 0.333, "formation_energy_eV_per_atom": -1.878, "structure_is_from": "the Materials Project"}], "energy_above_that_mixture_meV_per_atom": 23}, "structure": {"cell": {"a": 4.854, "c": 9.958}, "sites": [["Cu", "2a", 0, 0, 0], ["Pd", "4e", 0, 0, 0.3354], ["F", "4f", 0.2804, 0.2804, 0], ["F", "8j", 0.3093, 0.3093, 0.3368]], "relaxed_in": "r²SCAN+U (U = 3 eV on Cu)", "before_relaxation": {"source": "a calculated one from the Alexandria database", "space_group": "P4_2/mnm", "cell": {"a": 4.907, "c": 10.068}, "sites": [["Cu", "2a", 0, 0, 0], ["Pd", "4e", 0, 0, 0.3337], ["F", "4f", 0.2907, 0.2907, 0], ["F", "8j", 0.3076, 0.3076, 0.3413]]}}, "notes_on_the_results": {"notes": ["Through its 6 F, Cu shares edges with 2 Pd, and corners with 8 Pd. Through its 6 F, Pd shares edges with 1 Cu and 1 Pd, and corners with 4 Cu and 4 Pd (Pd–F–Pd 127°).", "The PdF₂ in the mixture lies 2 meV per atom below its usual form, which is in space group P4_2/mnm (COD 2310524).", "Occupations of the d shells' natural orbitals, out of 1 for each spin, with U = 3 eV on Cu: Cu, majority 1.00, 0.99 × 4 and minority 1.00 × 3, 0.99, 0.22.", "The electrons with a U may settle in several states, and this is the lowest that a search found in this cell.", "The band gap is indirect, from X to M. The least direct gap lies at a point near k = (0.39, 0.33, 0). Here k is in the reciprocal axes of the conventional cell.", "The crystal has moments on Pd, which has no U, and in our tests on such compounds the gap in r²SCAN+U was typically a third of HSE06's."]}, "run_times": {"relaxation_and_ground_state": ["The learned potential PET-MAD, first guess at the structure, which DFT may not use (18 atoms): 14 s on 4 vCPUs (AMD EPYC).", "r²SCAN+U single point, 21 runs (18 atoms): from 11 s (72 k-points, light settings) to 41 s (72 k-points, spin-polarised, light settings) on 4 vCPUs (AMD EPYC), summing to 9.0 min.", "r²SCAN+U single point, 10 runs (spin-polarised): from 15 s (18 atoms, 192 k-points) to 26 s (36 atoms, 54 k-points, light settings) on 16 vCPUs (AMD EPYC), summing to 3.2 min.", "r²SCAN+U search for the lowest filling of the orbitals, 2 runs (18 atoms, 18 k-points, spin-polarised, light settings): 16 s to 5.9 min each on 4 vCPUs (AMD EPYC).", "r²SCAN+U relaxation, 2 runs (18 atoms, spin-polarised, 6 steps): 15 s (72 k-points) and 23 s (75 k-points) on 16 vCPUs (AMD EPYC).", "r²SCAN+U single point with band energies, 2 runs (18 atoms, 192 k-points, spin-polarised): 19 s (bands at 24 k-points) and 24 s (bands at 66 k-points) on 16 vCPUs (AMD EPYC).", "Together these used 2.2 vCPU-hours."]}}